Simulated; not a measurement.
{"formula": "NiRhSn", "space_group": "P4/nmm", "property": "electric field gradients and quadrupole couplings", "method": {"name": "r²SCAN", "program": "our DFT code", "known_error": "In our tests on 74 crystals, 83 quadrupole couplings of various elements lay typically 10% from the measured ones, and within 25% four times in five, though small ones can be far off."}, "notes": ["The gradients are for atoms at rest. Vzz is the tensor's principal value of largest size. A coupling is the size of eQVzz/h, for the isotope's tabulated quadrupole moment Q (Stone, IAEA, INDC(NDS)-0833, 2021).", "Spin–orbit coupling is left out, which can move the gradients at and beside Sn. In our tests it moved some heavy elements' by next to nothing, and Bi's in Bi₂Se₃ by over half.", "The gradient at Ni is less sure than the known error says. In our repeats of gradients over 0.3 × 10²¹ V/m² that passed our other checks, our DFT code's and VASP's sizes differed by over a quarter at 17 of 48 sites of Ni and 12 of 44 of Ir, against 4% of all others."], "caution": "Some of these results are doubtful; see the notes after them.", "structure": {"origin_choice": 2, "cell": {"a": 3.782, "c": 6.41}, "sites": [["Ni", "2a", 0.75, 0.25, 0], ["Rh", "2c", 0.25, 0.25, 0.3241], ["Sn", "2c", 0.25, 0.25, 0.7299]], "relaxed_in": "r²SCAN", "starting_structure": "a calculated one from the Alexandria database"}, "values": {"sites": {"Ni": {"Vzz_1e21_V_per_m2": 1.5, "asymmetry": 0.0, "Vzz_axis": "along c", "isotope": "61Ni", "quadrupole_coupling_size_MHz": 5.87, "highest_NQR_line_MHz": 2.94}, "Rh": {"Vzz_1e21_V_per_m2": -3.85, "asymmetry": 0.0}, "Sn": {"Vzz_1e21_V_per_m2": -4.25, "asymmetry": 0.0}}}, "ground_state": {"method": "r²SCAN", "program": "our DFT code", "energy_above_hull_meV_per_atom": 128, "magnetic_order": "none"}, "notes_on_the_results": {"notes": ["By Löwdin's projections, Ni's d orbitals hold 8.93 electrons, and dxy + dx²−y² − (dxz + dyz)/2 − dz² is +0.04, with z along the axis of Vzz. These counts move charge from anions to cations, so they compare only between sites with like neighbours, and to about 0.03 electron. A positive imbalance makes Vzz more positive, but uneven p orbitals, which aren't counted, often outweigh it.", "At Rh and Sn, a coarser mesh of k-points may change the gradient by up to a quarter, or by 0.04 × 10²¹ V/m² where it is small."]}, "run_times": {"this_property": ["Our DFT code, r²SCAN single point with electric field gradients (6 atoms, 4,050 k-points): 22 s on 16 vCPUs (Intel Xeon).", "Our DFT code, r²SCAN single point with electric field gradients (6 atoms, 2,016 k-points): 21 s on 4 vCPUs (Intel Xeon).", "Our DFT code, r²SCAN single point (6 atoms, 968 k-points): 18 s on 4 vCPUs (Intel Xeon).", "Together these used 8.5 vCPU-minutes."]}}